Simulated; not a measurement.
{"formula": "Ca3Ag3Au", "space_group": "R-3", "property": "plasma frequency and Fermi velocity", "method": {"name": "r²SCAN", "program": "The DFT code and BoltzTraP2 26.3.1", "known_error": "In our tests on 28 metals, its plasma frequencies missed the measured ones by 13% in the median and were mostly too high, most of all in the magnets Fe and FeSn, at 1.7 and 2.6 times the measured."}, "notes": ["BoltzTraP2 interpolated the bands from 852 irreducible k-points. The sums over the Fermi surface are at 300 K, without spin–orbit coupling. The plasma frequency is Drude's, unscreened. All electrons are taken to have one mean free path λ, which isn't calculated. Correlations that make electrons heavier are left out."], "structure": {"cell": {"a": 13.967, "c": 6.036}, "sites": [["Ca", "18f", 0.0464, 0.2042, 0.2408], ["Ag", "18f", 0.0474, 0.4387, 0.3944], ["Au", "3a", 0, 0, 0], ["Au", "3b", 0, 0, 0.5]], "relaxed_in": "r²SCAN", "starting_structure": "a calculated one, made by putting other elements into a structure from the Materials Project or the Crystallography Open Database and relaxing it with the learned potential PET-OMat"}, "values": {"plasma_frequency_eV": 3.74, "rms_fermi_velocity_1e5_m_per_s": 5.74, "resistivity_times_mean_free_path_1e-16_ohm_m2": 21.5, "lowest_plasma_frequency_eV": 3.6, "highest_plasma_frequency_eV": 4.01, "resistivity_times_mean_free_path_along_best_axis_1e-16_ohm_m2": 19.5, "resistivity_times_mean_free_path_along_worst_axis_1e-16_ohm_m2": 22.6}, "ground_state": {"method": "r²SCAN", "program": "dft", "energy_above_hull_meV_per_atom": 42, "magnetic_order": "none"}, "notes_on_the_results": {"notes": ["The plasma frequency is 3.60 eV in the ab plane and 4.01 along c, with a root mean square of 3.74. On their own k-mesh, these sums have 0.39 states per eV and atom at the Fermi level.", "The resistivity times λ is 22.6 × 10⁻¹⁶ Ω m² in the ab plane and 19.5 along c, with a harmonic mean of 21.5."]}, "run_times": {"this_property": ["r²SCAN single point with band energies, 8 runs (14 atoms, 135 k-points): from 10 s (bands at 46 k-points) to 45 s (bands at 320 k-points) on 16 vCPUs, summing to 3.9 min.", "BoltzTraP2, band interpolation and Boltzmann transport, 4 runs (14 atoms, 6 bands): from 3 s (46 irreducible k-points) to 6 s (852 irreducible k-points) on 4 vCPUs (AMD EPYC), summing to 17 s.", "Together these used 63 vCPU-minutes."]}}